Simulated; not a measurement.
{"property": "local vibrational modes of a defect", "host": "bulk 2H-WSe₂", "formula": "WSe2", "defect": "O on a site of Se paired with O on a site of Se", "symbol": "O_Se–O_Se", "charge": "0", "space_group_of_the_host": "P6_3/mmc", "series": ["Local modes of O on a site of Se paired with another defect, in bulk 2H-WSe₂", "Local modes of O_Se–O_Se in bulk 2H-WSe₂, by charge", "Local modes of O_Se–O_Se(0) across hosts"], "method": "Every value is calculated by DFT, and not measured, in the plane-wave PAW program VASP 6.6.1, and is in the meta-GGA r²SCAN unless it's under another method's name. The cell has 72 sites, on the measured lattice (Schutte et al., Journal of Solid State Chemistry, 1987, doi:10.1016/0022-4596(87)90057-0), with one mean-value k-point, a cutoff of 500 eV and the PAW files O_GW_new, Se_GW and W_sv_GW. Each run began with a rough one in PBEsol. The form and spin that it starts from were the lowest at this charge in HSE06, in a search of many sites, shapes and spins in our DFT code, on an earlier build, in which this charge is stable for some Fermi levels. That leaves out states whose carrier spreads into the host's bands. Such a search misses a lower form in about 4% of cases. r²SCAN relaxed that start, and moved each light atom (O#2 and O#1) by ±0.02 Å along three axes. The other force constants began as the perfect supercell's in r²SCAN, with guessed springs for new bonds. Those that a local mode needs were then calculated, by further moves along it, until at least 95% of it lay along calculated moves. That analysis is by our own code. To compare methods, the screened hybrid HSE06 and the GGAs PBEsol and RPBE were each set to relax the defect in that cell, and to move it there along the highest of those modes, up to three (only the highest of a degenerate set), allowing for a small change in their shape. All keep that one lattice. Each method's own would change its values. There is no dispersion term, spin–orbit coupling, temperature or zero-point expansion of the lattice.", "lab_check": "For modes of heavier atoms, r²SCAN passed a check against 45 measured lines in semiconductors, with none in an oxide. It found no mode for one. Its harmonic values of the rest were 2.0% off on average and 9% at worst, and its changes between defects in one host were 8% off, with the right sign in 269 of the 270 that were over 3%. HSE06 was about 2% off, and PBEsol and RPBE 3 to 4% too low. Over both H and heavier atoms, 45 isotope shifts were 4.6% off. Most of the measured lines were read in abstracts, reviews and tables, and no mode in a gap of the host's bands was among them.", "known_error": "In 95 defects in oxides, nitrides and other crystals with wide gaps, a cell of about twice this size changed local modes by 0.5% on average and 2.6% at most, but for one that relaxed otherwise. A 2×2×2 k-mesh changed those of about 120 defects by 0.2% on average and 3% at most. Harder PAW files at 950 eV changed 115 defects' modes by 0.5% on average and 7% at most. Moving every atom changed three defects' by at most 0.2%. A mode near a band's edge can count as local in one cell and not in another, and one can be missed if it's weakly localised, above all in a gap, or if it lies mostly on a displaced neighbour. Under 1,000 cm⁻¹ HSE06's values, which come from its forces, are now and then rough. ", "definitions": "A local mode here lies outside the perfect crystal's phonon bands (over 1% above their top, or in a gap and 2.5% clear of them), and has at least 30% of its kinetic energy on the light atoms and their neighbours. The defect's other atoms may have modes of their own, which are given apart, and only where they were calculated and lie over 2% above the bands. The point group is that of the atoms within about 3 Å of the defect, to 0.05 Å. Modes that it makes degenerate are given as one, at their mean, since the cell's shape and its k-points can split them, and can lower the point group too. Wavenumbers are harmonic unless they're called anharmonic, and are for each element's commonest isotope. Whether a mode shows in infrared absorption or Raman scattering isn't calculated. A light atom's force constants and own wavenumbers are with every other atom held, along its three principal axes, and aren't lines of a spectrum. Its quartiles are those of the wavenumbers among which its kinetic energy along that axis is shared once all atoms move. Inside the host's bands these are rough, since they rest mostly on the perfect crystal's force constants, and are no sharp lines. A small v is a vacancy.", "structure_in_r²SCAN": {"shape": "One O lies 0.49 Å from a 3-fold site of Se, with 3 W at 2.07 Å and 1 O at 2.34 Å. One O lies 0.50 Å from a 3-fold site of Se, with 3 W at 2.07 Å and 1 O at 2.34 Å. Those two atoms are 2.34 Å apart.", "point_group": "D3h", "atoms_Å": {"O#1": "0.000 0.000 0.000", "O#2": "0.000 0.000 -2.343", "W#3": "-0.006 1.702 -1.171", "W#4": "-1.475 -0.850 -1.172", "W#5": "1.472 -0.855 -1.172"}, "largest_force_left_eV/Å": 0.005}, "electrons_in_r²SCAN": {"net_spin_μB": 0, "least_gap_within_one_spin_at_the_k_point_eV": 1.7, "energies_of_other_net_spins_above_it_unrelaxed_eV": {"2 μB": 1.65}}, "top_of_the_host's_phonon_bands_in_r²SCAN": "313 cm⁻¹, from the force constants of a perfect cell of 120 sites. Those lack the long-range field of the longest longitudinal optical waves, which may lie higher, or in a gap. Without that field a gap among the optical bands can also close, and a mode in it then isn't listed.", "local_modes": [{"r²SCAN_wavenumber_cm⁻¹": 672, "degeneracy": 1, "lies": "115% above the host's phonon bands", "motion": "It's shared by O#1 and O#2.", "shares_of_its_kinetic_energy": {"O#2": 0.5, "O#1": 0.49}, "moves_for_a_longest_of_1": {"O#1": "0.00 0.00 1.00", "O#2": "0.00 0.00 -1.00"}, "changes_of_bonds_with_those_moves": {"O#2–W#4": 0.58, "O#2–W#5": 0.59, "O#2–W#3": 0.59, "O#1–O#2": 2.0, "O#1–W#3": 0.59, "O#1–W#4": 0.58, "O#1–W#5": 0.59}, "direction_of_O#2's_move": "0° from the c axis", "isotopes_in_r²SCAN": [{"change": "¹⁸O in place of ¹⁶O at O#2 and O#1", "wavenumber_cm⁻¹": 634, "shift_cm⁻¹": -38.2}], "by_method_cm⁻¹": {"r²SCAN": 672, "HSE06": 687, "PBEsol": 658, "RPBE": 636}, "methods'_range_as_%_of_their_mean": 7.6}, {"r²SCAN_wavenumber_cm⁻¹": 500, "degeneracy": 1, "lies": "60% above the host's phonon bands", "motion": "It's shared by O#1 and O#2.", "shares_of_its_kinetic_energy": {"O#1": 0.45, "O#2": 0.45, "W#4": 0.03, "W#3": 0.03, "W#5": 0.03}, "moves_for_a_longest_of_1": {"O#1": "0.00 -0.01 1.00", "O#2": "0.00 -0.01 1.00", "W#3": "0.00 0.00 -0.07", "W#4": "0.00 0.00 -0.08", "W#5": "0.00 0.00 -0.07"}, "changes_of_bonds_with_those_moves": {"O#2–W#4": -0.61, "O#2–W#5": -0.61, "O#2–W#3": -0.6, "O#1–W#3": 0.62, "O#1–W#4": 0.61, "O#1–W#5": 0.6}, "direction_of_O#1's_move": "1° from the c axis", "isotopes_in_r²SCAN": [{"change": "¹⁸O in place of ¹⁶O at O#2 and O#1", "wavenumber_cm⁻¹": 474, "shift_cm⁻¹": -25.8}], "by_method_cm⁻¹": {"r²SCAN": 500, "HSE06": 512, "PBEsol": 488, "RPBE": 480}, "methods'_range_as_%_of_their_mean": 6.5}, {"r²SCAN_wavenumber_cm⁻¹": 482, "degeneracy": 2, "split_in_this_cell_into_cm⁻¹": [483, 481], "lies": "54% above the host's phonon bands", "motion": "It's shared by O#1 and O#2.", "shares_of_its_kinetic_energy": {"O#2": 0.47, "O#1": 0.46, "W#4": 0.02, "W#3": 0.02, "W#5": 0.02}, "isotopes_in_r²SCAN": [{"change": "¹⁸O in place of ¹⁶O at O#2 and O#1", "wavenumber_cm⁻¹": 456, "shift_cm⁻¹": -25.6}], "by_method_cm⁻¹": {"r²SCAN": 483, "HSE06": 492, "PBEsol": 476, "RPBE": 465}, "methods'_range_as_%_of_their_mean": 5.8}, {"r²SCAN_wavenumber_cm⁻¹": 459, "degeneracy": 2, "split_in_this_cell_into_cm⁻¹": [460, 458], "lies": "47% above the host's phonon bands", "motion": "It's shared by O#1 and O#2.", "shares_of_its_kinetic_energy": {"O#1": 0.5, "O#2": 0.48}, "isotopes_in_r²SCAN": [{"change": "¹⁸O in place of ¹⁶O at O#2 and O#1", "wavenumber_cm⁻¹": 433, "shift_cm⁻¹": -25.9}]}], "light_atoms_in_r²SCAN": [{"atom": "O#2", "neighbours_Å": {"W#4": 2.066, "W#5": 2.067, "W#3": 2.067, "O#1": 2.343}, "principal_axes": [{"axis": "0.00 0.00 1.00", "force_constant_eV/Å²": 20.0, "own_wavenumber_cm⁻¹": 583, "quartiles_cm⁻¹": [500, 500, 670]}, {"axis": "0.77 -0.64 0.00", "force_constant_eV/Å²": 12.5, "own_wavenumber_cm⁻¹": 462, "quartiles_cm⁻¹": [460, 460, 480]}, {"axis": "0.64 0.77 0.00", "force_constant_eV/Å²": 12.5, "own_wavenumber_cm⁻¹": 460, "quartiles_cm⁻¹": [460, 460, 480]}]}, {"atom": "O#1", "neighbours_Å": {"W#3": 2.066, "W#4": 2.067, "W#5": 2.067, "O#2": 2.343}, "principal_axes": [{"axis": "0.00 0.00 1.00", "force_constant_eV/Å²": 19.9, "own_wavenumber_cm⁻¹": 582, "quartiles_cm⁻¹": [500, 500, 670]}, {"axis": "-0.58 0.81 0.00", "force_constant_eV/Å²": 12.5, "own_wavenumber_cm⁻¹": 462, "quartiles_cm⁻¹": [460, 460, 480]}, {"axis": "0.81 0.58 0.00", "force_constant_eV/Å²": 12.4, "own_wavenumber_cm⁻¹": 460, "quartiles_cm⁻¹": [460, 460, 480]}]}], "bonds_by_method_Å": {"mean from O#2 to W#4, W#5 and W#3": {"r²SCAN": 2.067, "HSE06": 2.057, "PBEsol": 2.066, "RPBE": 2.086}, "mean from O#1 to W#3, W#4 and W#5": {"r²SCAN": 2.067, "HSE06": 2.057, "PBEsol": 2.066, "RPBE": 2.086}}, "host_crystal": {"primitive_cell_Å": ["3.2820 0.0000 0.0000", "-1.6410 2.8423 0.0000", "0.0000 0.0000 12.9600"], "supercell_matrices": {"72 sites": [[-2, 2, 0], [-4, -2, 0], [1, 0, 1]]}}, "run_times": ["r²SCAN relaxation, force constants and local modes, in VASP, in the small cell (72 atoms): 2,774 s on 32 vCPUs (Intel Xeon).", "HSE06 relaxation and displacements, in VASP, in the small cell (72 atoms): 6,317 s on 32 vCPUs (AMD EPYC).", "PBEsol relaxation and displacements, in VASP, in the small cell (72 atoms): 529 s on 16 vCPUs (AMD EPYC).", "RPBE relaxation and displacements, in VASP, in the small cell (72 atoms): 691 s on 16 vCPUs (AMD EPYC).", "r²SCAN single point at another spin, in VASP, in the small cell (72 atoms): 171 s on 32 vCPUs (Intel Xeon)."]}